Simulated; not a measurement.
{"formula": "Zn2IrBr8", "space_group": "C2/m", "property": "effective masses", "method": {"name": "r²SCAN+rVV10 without spin–orbit coupling or phonons, as the bare bands' conductivity masses, averaged over each edge's carriers at 300 K", "program": "The DFT code and BoltzTraP2 26.3.1"}, "notes": ["The layers lie in the bc plane.", "A carrier's mass is the harmonic mean over directions.", "The distance to the next band is the least at one k-point, among the states within 0.1 eV of the edge.", "Spin–orbit coupling on its heavy atoms can change the masses markedly.", "The moments are held in their order, which a real crystal may have lost at 300 K. Another order, even of nearly the same energy, can halve or double a heavy mass.", "Values are capped at 50 mₑ. A heavier mass is only rough, and the interpolation's noise can make it far too light.", "The remaining notes are on the crystal's structure and ground state.", "Without a U, the gap in r²SCAN+rVV10 of a compound with moments on an open d shell can be several times too narrow.", "The magnetic orders were compared without spin–orbit coupling, which is strong on Ir, and can change which is lowest.", "r²SCAN+rVV10 can choose the wrong magnetic order, or give one to a crystal that really has none."], "caution": "Some of these results are doubtful; see the notes after them.", "values": {"electron_mass_mₑ": 6.3, "electron_masses_by_direction_mₑ": {"along b": 2.5, "at 16° from the normal to the bc plane": 17, "at 16° from c": "over 50"}, "electron_mass_within_layers_mₑ": 4.8, "electron_density_of_states_mass_mₑ": 6.7, "effective_density_of_conduction_states_at_300_K_per_cm3": 4.4e+20, "distance_to_the_next_conduction_band_of_its_spin_eV": 2.03, "hole_mass_mₑ": 3.3, "hole_masses_by_direction_mₑ": {"along c": 1.9, "along b": 4.2, "along a": 8.2}, "hole_mass_within_layers_mₑ": 2.6, "hole_density_of_states_mass_mₑ": 6.7, "effective_density_of_valence_states_at_300_K_per_cm3": 4.3e+20, "distance_to_the_next_valence_band_of_its_spin_eV": 0.0}, "structure": {"cell": {"a": 12.053, "b": 7.531, "c": 6.403, "beta": 89.04}, "sites": [["Zn", "4h", 0, 0.2748, 0.5], ["Ir", "2a", 0, 0, 0], ["Br", "4i", 0.1198, 0, 0.3131], ["Br", "4i", 0.3695, 0, 0.6514], ["Br", "8j", 0.1148, 0.231, 0.8315]], "relaxed_in": "r²SCAN+rVV10", "starting_structure": "a calculated one from the Alexandria database"}, "ground_state": {"method": "r²SCAN+rVV10", "program": "dft", "energy_above_hull_meV_per_atom": 30, "magnetic_order": "antiferromagnetic"}, "notes_on_the_results": {"notes": ["Electrons: 2.48 mₑ along b, 16.7 at 16° from the normal to the bc plane and 76 at 16° from c, with a harmonic mean of 6.30. Within the layers the mass runs from 2.48 mₑ along b to 60 along c, with a harmonic mean of 4.77, or 4.73 with the heavier counted as 50. Their density-of-states mass, with all bands and valleys, is 6.71 mₑ. At the edge's own wavevector, the next band of its spin lies 2.15 eV higher. Among the states within 0.1 eV of the edge, that vertical distance falls to about 2.03 eV.", "The gap of these bands, 0.31 eV, is well under HSE06's, 1.06, so their edges may be other states than the real ones, or have other shapes.", "The magnetic cell is twice as large as the crystal's primitive cell. That folds the bands, so the next band can be the same one, brought from another wavevector.", "The remaining notes are on the crystal's structure and ground state.", "Against the structure on which the magnetic orders were first compared, the lowest one's relaxation strains the crystal by up to 3.6% and shifts atoms by up to 0.98 Å."], "on_the_method": {"known_error": "We have no test on magnets or on bands as narrow as its electrons' and holes', whose masses depend strongly on the functional, and whose real carriers often hop as small polarons."}}, "run_times": {"this_property": ["r²SCAN+rVV10 single point with band energies, 5 runs (22 atoms, 150 k-points, spin-polarised): from 89 s (bands at 61 k-points) to 2.9 min (bands at 320 k-points) on 16 vCPUs (Intel Xeon), summing to 10 min.", "BoltzTraP2, band interpolation and Boltzmann transport (22 atoms, 18 bands, 590 irreducible k-points): 9 s on 4 vCPUs (Intel Xeon).", "Together these used 2.8 vCPU-hours."]}}